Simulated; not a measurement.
{"title": "Hydrogen abstraction by a radical, on AlN(10-10), with one NH₂ on each top Al and one H on each top N: first AlMe₂Cl monomer binds at N–H and loses Me as CH₄; and in this step the radical H takes a hydrogen from the grafted group's Me", "sort": "hydrogen abstraction by a radical", "process": "Steps of this sort occur in a plasma's half-cycle of atomic layer deposition. These molecules and this surface are one of many combinations that were calculated for comparison, and need not be a working process.", "equation": "N–AlMeCl* + H → N–AlCl(CH₂)* + H₂", "notation": "A star marks what is bound to the surface. The atoms before a grafted atom count the surface's hydrogens that its ligands have taken, and it may be bonded to more. Me is methyl.", "surface": "AlN(10-10), with one NH₂ on each top Al and one H on each top N, carrying the product of N–H* + AlMe₂Cl → N–AlMeCl* + CH₄. Its Al atom is bonded to one N and one NH₂ of the face's own", "molecules": ["AlMe₂Cl, chlorodimethylaluminium (DMAC)", "H, hydrogen atom"], "series": [{"series": "on several surfaces: first AlMe₂Cl monomer binds at X–H and loses Me as CH₄; and in this step the radical H takes a hydrogen from the grafted group's Me", "what_changes": "the surface", "here": "AlN(10-10), with one NH₂ on each top Al and one H on each top N"}, {"series": "on AlN(10-10), with one NH₂ on each top Al and one H on each top N: first a precursor of Al binds at N–H and loses Me as CH₄; and in this step the radical H takes a hydrogen from the grafted group's Me", "what_changes": "the rest of the precursor", "here": "AlMe₂Cl monomer"}, {"series": "on AlN(10-10), with one NH₂ on each top Al and one H on each top N: first AlMe₂Cl monomer binds at N–H and loses Me as CH₄; and in this step the radical R takes a hydrogen from the grafted group's Me", "what_changes": "the radical R", "here": "H"}], "method": {"slab": "The slab was cut from the bulk crystal, with 4 bilayers and the same ending on its back. That and the lowest 2 bilayers are held. The best arrangements from annealing with the learned potential PET-MAD-S were at most 0.01 eV lower in DFT. The cell has r²SCAN+rVV10's own lattice constants. For this record DFT relaxed all but the 72 held atoms of the slab's 149 (Al₄₉CH₃₈N₆₀Cl), in a periodic cell of 10.56 by 9.95 Å at 118° (0.93 nm²) that is 30 Å high. Any DFT that went into making the slab beforehand, as for its lattice constants, was done in our DFT code, another plane-wave PAW code.", "dft": "Plane-wave PAW DFT in VASP 6.6.1, with a cutoff of 500 eV, the Γ point alone, Gaussian smearing of 0.01 eV and a dipole correction. Each gas is one molecule in a box, at the same cutoff. The PAW datasets are VASP's Al, C_GW_new, Cl_h, H_GW and N_GW_new, whose projectors are applied in real space on slabs. Structures were converged on r²SCAN+rVV10's own forces, to 0.03 eV/Å unless a doubt says otherwise, by our optimiser, in which a learned potential only chooses the next point. Each energy is then a single point from a fresh start, with its total moment held at a whole number. Where a closed shell on a slab had orbitals that polarise easily, or a narrow gap, a start with opposed moments was tried too, and a triplet if that won, if the gap was narrow or, in r²SCAN+rVV10, if one atom had filled and empty levels close together. A molecule with a small gap was tried at other total moments. Other methods began from r²SCAN+rVV10's moments, and on a slab kept an open shell's total. The lowest state is given, and that search can miss a lower one. The values in HSE06-D3(BJ), rev-vdW-DF2 and RPBE are such single points on r²SCAN+rVV10's structures, and not those methods' own minima or saddles. RPBE has no dispersion term, so can put a state that dispersion binds, as it does a large adsorbed molecule, far too high. Short launches in RPBE start each run, seed its spins, and print the charges of r²SCAN+rVV10's orbitals, which they then hold still. Their energies and forces, of which VASP can warn, aren't used.", "search": "The radical was set down by rule at the 2 most open sites, and the path was sought in DFT from there, with no wider search. Each saddle has a negative curvature in DFT, and was followed down on both sides. Another path, or another reaction altogether, may exist.", "zero_point_terms": "They are harmonic, from the vibrations of 6 atoms at and around the reacting bonds, with all the others held. Each is for r²SCAN+rVV10's own states, and needn't suit a method whose value is between others. DFT's are from central differences of 0.03 Å, which soften the turning of an X–H, so that a free H₂'s or HF's reads up to about 200i cm⁻¹. "}, "known_errors": ["This sort of step hasn't been checked against measurements. Where 17 of our saddles' energies from the gas were set against experiments, mostly for small molecules on silicon and metals, r²SCAN+rVV10 was off by 0.38 eV on average (70% of their mean size), and too low in 16. On the same structures the error was 0.30 eV (55%) in rev-vdW-DF2, 0.28 eV (51%) in RPBE. These checks, and any counts of repeated searches, are from calculations in our DFT code, another code. On our DFT code's structures for 81 cases, VASP's barriers and energies differed from that code's by a mean 0.016 eV in r²SCAN+rVV10 (1.4% of their mean size), by 0.009 eV or less in HSE06-D3(BJ) and RPBE (under 1%), and by 0.031 eV in rev-vdW-DF2 (3%). In the 38 quickest of 64 cases that were repeated whole, r²SCAN+rVV10's values differed by a median 0.013 eV (1%). But three of those searches ended with another path or site, and had values up to fourfold, or 1.5 eV, apart.", "In our DFT code, a finer k-mesh moved barriers and reaction energies by under 0.01 eV on average (under 1%), and by 0.17 eV at most.", "Energies are electronic ones, extrapolated to no smearing, with no zero-point, thermal or entropy terms and no spin–orbit coupling. They hold for this slab and coverage, and the slab's size wasn't varied for this case."], "reacting_bonds": {"site_and_mechanism": "from a CH₃ bonded to one Al", "bonds_to_form": ["H150–H146"], "bonds_to_break": ["C145–H146"]}, "outcome": "One saddle was found on the path.", "values": [{"quantity": "barrier", "definition": "The energy of the saddle less that of the path's start.", "eV": {"r²SCAN+rVV10": 0.26, "HSE06-D3(BJ)": 0.28, "rev-vdW-DF2": 0.23, "RPBE": 0.11}, "agreement": "The slab's 3 methods with dispersion span 0.05 eV, or 19% of r²SCAN+rVV10's value.", "zero_point_term_to_add_eV": {"r²SCAN+rVV10": -0.12}}, {"quantity": "saddle's energy from the gas", "definition": "The energy of the saddle less that of the reactants apart. It's negative where the saddle lies below the gas's level.", "eV": {"r²SCAN+rVV10": 0.07, "HSE06-D3(BJ)": 0.24, "rev-vdW-DF2": 0.02, "RPBE": 0.21}, "agreement": "The slab's 3 methods with dispersion agree on the sign, and span 0.22 eV. RPBE, without dispersion, has the same sign as r²SCAN+rVV10.", "zero_point_term_to_add_eV": {"r²SCAN+rVV10": -0.05}}, {"quantity": "reverse barrier", "definition": "The energy of the saddle less that of the path's end.", "eV": {"r²SCAN+rVV10": 0.4, "HSE06-D3(BJ)": 0.39, "rev-vdW-DF2": 0.37, "RPBE": 0.45}, "agreement": "The slab's 3 methods with dispersion span 0.03 eV, or 8% of r²SCAN+rVV10's value.", "zero_point_term_to_add_eV": {"r²SCAN+rVV10": 0.01}}, {"quantity": "largest rise", "definition": "Each method's own largest rise from one state to a later one, between the reactants and the products, among the states that it calculated. In r²SCAN+rVV10 it's from the path's start to the saddle.", "eV": {"r²SCAN+rVV10": 0.26, "HSE06-D3(BJ)": 0.28, "rev-vdW-DF2": 0.23, "RPBE": 0.21}, "agreement": "The slab's 3 methods with dispersion span 0.05 eV, or 19% of r²SCAN+rVV10's value.", "zero_point_term_to_add_eV": {"r²SCAN+rVV10": -0.12}}, {"quantity": "adsorption energy", "definition": "The energy of the path's start less that of the reactants apart. It's negative where the gas binds, before it reacts. That state is only where the aimed path led, and no other place was searched.", "eV": {"r²SCAN+rVV10": -0.19, "HSE06-D3(BJ)": -0.04, "rev-vdW-DF2": -0.21, "RPBE": 0.1}, "agreement": "The slab's 3 methods with dispersion agree on the sign, and span 0.17 eV, or 89% of r²SCAN+rVV10's value. RPBE, without dispersion, has the opposite sign to r²SCAN+rVV10.", "zero_point_term_to_add_eV": {"r²SCAN+rVV10": 0.07}}, {"quantity": "reaction energy", "definition": "The energy of the products apart less that of the reactants apart. It's negative where the step releases energy. The surface after was relaxed from this path's end, and may not be in its lowest form.", "eV": {"r²SCAN+rVV10": -0.28, "HSE06-D3(BJ)": -0.09, "rev-vdW-DF2": -0.3, "RPBE": -0.27}, "agreement": "The slab's 3 methods with dispersion agree on the sign, and span 0.21 eV, or 75% of r²SCAN+rVV10's value. RPBE, without dispersion, has the same sign as r²SCAN+rVV10.", "zero_point_term_to_add_eV": {"r²SCAN+rVV10": -0.09}}, {"quantity": "reaction energy before anything leaves", "definition": "The energy of the path's end less that of the reactants apart.", "eV": {"r²SCAN+rVV10": -0.33, "HSE06-D3(BJ)": -0.15, "rev-vdW-DF2": -0.35, "RPBE": -0.24}, "agreement": "The slab's 3 methods with dispersion agree on the sign, and span 0.20 eV, or 61% of r²SCAN+rVV10's value. RPBE, without dispersion, has the same sign as r²SCAN+rVV10.", "zero_point_term_to_add_eV": {"r²SCAN+rVV10": -0.06}}, {"quantity": "desorption energy of what leaves", "definition": "The energy of the products apart less that of the path's end. It includes the surface's relaxation afterwards, and no barrier to it was searched for.", "eV": {"r²SCAN+rVV10": 0.05, "HSE06-D3(BJ)": 0.06, "rev-vdW-DF2": 0.05, "RPBE": -0.02}, "agreement": "The slab's 3 methods with dispersion agree on the sign, and span 0.01 eV.", "zero_point_term_to_add_eV": {"r²SCAN+rVV10": -0.03}}], "rate_constants": {"about": "log₁₀ of rates in s⁻¹ over one saddle at one site, by harmonic transition-state theory. Each takes its method's energies, and r²SCAN+rVV10's quantum vibrations of the atoms that the zero-point terms cover, with those under 50 cm⁻¹ raised to that. The spread is that of the methods with dispersion. It isn't the whole error, since tunnelling, other paths, anharmonic motion and the other atoms' entropy are left out. None is given where a barrier is too low for the theory, or from a molecule that the method binds by under 3kT. They haven't been checked against measurements, and aren't rates of growth or etching.", "tables": [{"of": "From the gas over the saddle. It's for a free site and an ideal gas at 1 Torr, and holds while adsorbed molecules mostly desorb again. None is given where they would mostly fill the site.", "rates": [{"celsius": 100, "log10_per_second": {"r²SCAN+rVV10": 5.2, "HSE06-D3(BJ)": 2.9, "rev-vdW-DF2": null, "RPBE": 3.3}}, {"celsius": 200, "log10_per_second": {"r²SCAN+rVV10": 5.2, "HSE06-D3(BJ)": 3.4, "rev-vdW-DF2": null, "RPBE": 3.7}}, {"celsius": 300, "log10_per_second": {"r²SCAN+rVV10": 5.2, "HSE06-D3(BJ)": 3.7, "rev-vdW-DF2": null, "RPBE": 4.0}}, {"celsius": 400, "log10_per_second": {"r²SCAN+rVV10": 5.2, "HSE06-D3(BJ)": 3.9, "rev-vdW-DF2": 5.6, "RPBE": 4.2}, "spread_in_decades": 1.7}]}, {"of": "From the path's start over the saddle. The molecule can desorb instead, so this doesn't rank gases by how readily they react.", "rates": [{"celsius": 100, "log10_per_second": {"r²SCAN+rVV10": 11.0, "HSE06-D3(BJ)": null, "rev-vdW-DF2": 11.4, "RPBE": null}}, {"celsius": 200, "log10_per_second": {"r²SCAN+rVV10": null, "HSE06-D3(BJ)": null, "rev-vdW-DF2": 11.8, "RPBE": null}}]}]}, "notes": ["A separate search over sites and conformers found no product of this equation alone that lies more than 0.05 eV below this path's.", "HSE06-D3(BJ)'s exact exchange is on VASP's coarser grid (PRECFOCK = Fast). "], "states": {"about": "All of these are r²SCAN+rVV10's, unless a key names another method. An atom's number is its place in the cell, and a bonded neighbour is any atom within about 1.3 times the sum of the covalent radii, which at a saddle can be a mere contact. Energies count from the surface before the step, with any arriving gas far away. An imaginary wavenumber is from DFT's curvature along a direction that the optimiser's model gave, so its size is roughly a lower limit. Stiff vibrations are the harmonic ones above 1300 cm⁻¹, of the atoms around the reacting bonds alone. An atom's moment is that within its Voronoi cell. A slab's gap and edges are those of the whole thin slab at its k-points, surface states and underside included, so they aren't the material's own. Where a molecule has no bound empty level, its LUMO is a state of its box. The dipole is the whole cell's, and is positive where its positive end is on top. Bader's charges are from VASP's smooth valence density, in basins that critic2 found, and in tests lay up to 0.23 e from those of our DFT code (about 6% of Si's, and 10% of H's). ", "in_order": [{"state": "the surface before the step", "is": "a minimum", "lengths_Å": {"C145–H146": 1.1}, "stiff_vibrations_per_cm": [1442, 1462, 2990, 3061, 3078], "bonded_neighbours_Å": {"C145": "H147 1.09, H148 1.10, H146 1.10, Al144 1.97", "H146": "C145 1.10"}, "bader_charges_e": {"C145": -0.67, "H146": -0.03}, "gap_eV": {"r²SCAN+rVV10": 4.19, "HSE06-D3(BJ)": 4.94}, "band_edges_from_the_vacuum_eV": {"r²SCAN+rVV10": {"highest_filled": -5.77, "lowest_empty": -1.59}, "HSE06-D3(BJ)": {"highest_filled": -6.44, "lowest_empty": -1.5}}, "dipole_e_Å": -0.25}, {"state": "the arriving gas", "is": "an atom of H", "bonded_neighbours_Å": {"H150": "none"}, "bader_charges_e": {"H150": 0.0}, "moments_muB": {"molecule": 1.0, "H150": 1.0}}, {"state": "the path's start", "is": "a minimum", "energy_eV": -0.19, "lengths_Å": {"H150–H146": 3.72, "C145–H146": 1.1}, "stiff_vibrations_per_cm": [1441, 1461, 2991, 3061, 3083], "bonded_neighbours_Å": {"C145": "H147 1.09, H148 1.10, H146 1.10, Al144 1.97", "H146": "C145 1.10", "H150": "none"}, "bader_charges_e": {"C145": -0.59, "H146": -0.05, "H150": -0.1}, "moments_muB": {"cell": 1.0, "H150": 0.73, "N108": 0.16}, "gap_eV": {"r²SCAN+rVV10": 2.78, "HSE06-D3(BJ)": 3.61}, "dipole_e_Å": -0.33}, {"state": "the saddle", "is": "a saddle", "energy_eV": 0.07, "lengths_Å": {"H150–H146": 0.95, "C145–H146": 1.34}, "angles_deg": {"C145–H146–H150": 173}, "imaginary_wavenumber_per_cm": 1054, "stiff_vibrations_per_cm": [1391, 1547, 3043, 3105], "bonded_neighbours_Å": {"C145": "H147 1.09, H148 1.09, H146 1.34, Al144 1.97", "H146": "H150 0.95, C145 1.34", "H150": "H146 0.95"}, "bader_charges_e": {"C145": -0.73, "H146": 0.07, "H150": -0.1}, "moments_muB": {"cell": 1.0, "H150": 0.48, "C145": 0.36}, "gap_eV": {"r²SCAN+rVV10": 2.34, "HSE06-D3(BJ)": 3.09}, "dipole_e_Å": -0.36}, {"state": "the path's end", "is": "a minimum", "energy_eV": -0.33, "lengths_Å": {"H150–H146": 0.75, "C145–H146": 2.89}, "stiff_vibrations_per_cm": [1392, 3056, 3123, 4324], "bonded_neighbours_Å": {"C145": "H147 1.09, H148 1.09, Al144 1.95", "H146": "H150 0.75", "H150": "H146 0.75"}, "bader_charges_e": {"C145": -0.75, "H146": 0.02, "H150": -0.02}, "moments_muB": {"cell": 1.0, "C145": 0.71}, "gap_eV": {"r²SCAN+rVV10": 2.69, "HSE06-D3(BJ)": 3.52}, "dipole_e_Å": -0.25}, {"state": "the surface after the step", "is": "a minimum", "stiff_vibrations_per_cm": [1392, 3055, 3123], "bonded_neighbours_Å": {"C145": "H147 1.09, H148 1.09, Al144 1.95"}, "bader_charges_e": {"C145": -0.76}, "moments_muB": {"cell": 1.0, "C145": 0.72}, "gap_eV": {"r²SCAN+rVV10": 2.74, "HSE06-D3(BJ)": 3.56}, "band_edges_from_the_vacuum_eV": {"r²SCAN+rVV10": {"highest_filled": -5.47, "lowest_empty": -2.73}, "HSE06-D3(BJ)": {"highest_filled": -6.01, "lowest_empty": -2.45}}, "dipole_e_Å": -0.25}, {"state": "the leaving gas", "is": "a molecule of H₂", "lengths_Å": {"H150–H146": 0.74}, "stiff_vibrations_per_cm": [4384], "bonded_neighbours_Å": {"H146": "H150 0.74", "H150": "H146 0.74"}, "bader_charges_e": {"H146": 0.0, "H150": 0.0}, "homo_lumo_gap_eV": {"r²SCAN+rVV10": 10.86, "HSE06-D3(BJ)": 11.46}}]}, "structures": {"about": "Positions in Å of the reacting groups and the atoms that hold them, with the vacuum along +z. The slab is periodic in its plane, so two bonded atoms may be printed a cell apart. The minima and saddles are r²SCAN+rVV10's.", "the path's start": "Al144 1.88 6.55 19.40; C145 3.37 6.92 20.65; H146 3.01 7.62 21.42; H147 4.34 7.29 20.31; H148 3.58 5.98 21.18; H150 1.54 10.76 20.05", "the saddle": "Al144 1.88 6.58 19.38; C145 3.40 6.89 20.59; H146 2.86 7.77 21.44; H147 4.36 7.37 20.38; H148 3.59 6.06 21.29; H150 2.58 8.41 22.08", "the path's end": "Al144 1.89 6.58 19.38; C145 3.46 6.83 20.49; H146 2.17 8.76 22.21; H147 4.38 7.40 20.39; H148 3.49 6.29 21.45; H150 1.83 9.36 22.48"}, "run_times": ["search for the lowest product with the learned potential PET-MAD and D3(BJ), 2 runs (150 to 154 atoms): 660 to 859 s each on 16 vCPUs (AMD EPYC).", "first guesses at the step's saddles with the learned potential PET-MAD and D3(BJ) (154 atoms): 395 s on 16 vCPUs (Intel Xeon).", "relaxations with a learned potential, and not DFT (149 atoms): 42 s on one shared H100.", "checks of the proposed structures with the learned potential PET-MAD and D3(BJ) (154 atoms): 62 s on 8 vCPUs (AMD EPYC).", "r²SCAN+rVV10 relaxation in VASP, with the learned potential PET-MAD choosing the steps, 11 runs (144 to 149 atoms): 223 to 1,152 s each on 32 vCPUs (AMD EPYC, Intel Xeon).", "r²SCAN+rVV10 single point in VASP, after a rough start in RPBE, 14 runs (144 to 150 atoms): 210 to 585 s each on 32 vCPUs (AMD EPYC, Intel Xeon).", "r²SCAN+rVV10 relaxation of a molecule in VASP, with the learned potential PET-MAD choosing the steps, 3 runs (1 to 10 atoms): 104 to 507 s each on 8 vCPUs (AMD EPYC).", "r²SCAN+rVV10 single point of a molecule in VASP, after a rough start in RPBE, 3 runs (1 to 10 atoms): 121 to 142 s each on 8 vCPUs (AMD EPYC, Intel Xeon).", "r²SCAN+rVV10 search for saddles and their ends in VASP, with the learned potential PET-MAD choosing the steps (150 atoms): 15,991 s on 32 vCPUs (AMD EPYC).", "rev-vdW-DF2 single point of a molecule in VASP, after a rough start in RPBE, 2 runs (1 to 2 atoms): 62 to 63 s each on 8 vCPUs (AMD EPYC, Intel Xeon).", "RPBE single point of a molecule in VASP, after a rough start in RPBE, 2 runs (1 to 2 atoms): 17 to 33 s each on 8 vCPUs (AMD EPYC, Intel Xeon).", "HSE06-D3(BJ) single point of a molecule in VASP, after a rough start in RPBE, 2 runs (1 to 2 atoms): 24 to 40 s each on 8 vCPUs (AMD EPYC, Intel Xeon).", "rev-vdW-DF2 single point in VASP, after a rough start in RPBE, 5 runs (148 to 150 atoms): 162 to 390 s each on 16 vCPUs (AMD EPYC, Intel Xeon).", "RPBE single point in VASP, after a rough start in RPBE, 5 runs (148 to 150 atoms): 141 to 471 s each on 16 vCPUs (AMD EPYC, Intel Xeon).", "HSE06-D3(BJ) single point in VASP, after a rough start in RPBE, 5 runs (148 to 150 atoms): 456 to 939 s each on 32 vCPUs (AMD EPYC, Intel Xeon).", "r²SCAN+rVV10 force constants by finite differences in VASP, 5 runs (148 to 150 atoms): 1,780 to 3,302 s each on 32 vCPUs (AMD EPYC, Intel Xeon).", "r²SCAN+rVV10 force constants by finite differences in VASP, 2 runs (1 to 2 atoms): 239 to 332 s each on 8 vCPUs (AMD EPYC)."]}